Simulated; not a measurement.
{"formula": "LuBiO2", "space_group": "R-3m", "property": "Seebeck coefficient against doping and temperature", "of": {"carriers": "electrons"}, "method": {"name": "Boltzmann equation at a constant relaxation time, on r²SCAN's bands with spin–orbit coupling", "program": "The DFT code and BoltzTraP2 26.3.1", "known_error": "In our tests on six undoped semimetals at 300 K, it had the wrong sign in four, and missed the measured coefficients by 9 to 177 μV/K. In later tests with the DFT code on ScAs and WSi₂, whose bands overlap by over 1 eV, it had the right signs, and missed their small coefficients by up to 7 μV/K. Our only test on a doped crystal whose bands overlap by over 0.1 eV in r²SCAN was Cu₃SbSe₄, which is really a semiconductor, and there it missed measured coefficients by up to 340 μV/K."}, "notes": ["Each mass is that of one parabolic band with as many electrons and the same conductivity or Seebeck coefficient. Those are of the electrons alone, and count the undoped crystal's own among them. The Seebeck mass is null where no such band was found.", "While one sign of carrier conducts, the coefficient depends on how the relaxation time changes with energy, and not on its length. The second set of values has scattering in proportion to the density of states, which in doped crystals missed measurements by more, nearly always falling short, and sometimes had the wrong sign. Among undoped semimetals it had the measured sign in CoSi, NbP, NbAs, TaAs and ScAs, but on r²SCAN's bands not in Fe₂VAl.", "Doping only moves the Fermi level in the static crystal's bands, which is crude at 10²¹ per cm³. Phonon drag and polarons are left out, and whether the crystal can be so doped or so heated isn't calculated."], "caution": "Some of these results are doubtful; see the notes after them.", "structure": {"cell": {"a": 3.426, "c": 20.675}, "sites": [["Lu", "3a", 0, 0, 0], ["Bi", "3b", 0, 0, 0.5], ["O", "6c", 0, 0, 0.3846]], "relaxed_in": "r²SCAN", "starting_structure": "a calculated one from the Alexandria database"}, "values": {"net_doping_per_cm3": [1e+18, 1e+19, 1e+20, 1e+21], "seebeck_coefficient_microvolt_per_K": {"300 K": [-3, -3, -1, 1], "600 K": [-2, -2, -2, -1], "900 K": [-2, -2, -2, -1]}, "seebeck_coefficient_with_scattering_by_density_of_states_microvolt_per_K": {"300 K": [4, 4, 4, 5], "600 K": [7, 7, 8, 10], "900 K": [10, 10, 10, 15]}, "seebeck_coefficient_by_axis_microvolt_per_K": {"a": {"300 K": [-3, -3, -1, 2], "600 K": [-1, -1, -1, 0], "900 K": [-2, -2, -1, 0]}, "c": {"300 K": [-104, -103, -97, -52], "600 K": [-149, -148, -143, -96], "900 K": [-172, -172, -168, -127]}}, "conductivity_over_relaxation_time_1e18_per_ohm_m_s": {"300 K": [550, 550, 550, 550], "600 K": [540, 540, 540, 550], "900 K": [540, 540, 540, 550]}, "conductivity_over_relaxation_time_by_axis_1e18_per_ohm_m_s": {"a": {"300 K": [820, 820, 820, 830], "600 K": [810, 810, 810, 820], "900 K": [810, 810, 810, 820]}, "c": {"300 K": [3.2, 3.3, 3.9, 12], "600 K": [4.4, 4.4, 5.0, 13], "900 K": [5.9, 5.9, 6.5, 14]}}, "undoped_seebeck_coefficient_microvolt_per_K": {"300 K": -3, "600 K": -2, "900 K": -2}, "undoped_seebeck_coefficient_with_scattering_by_density_of_states_microvolt_per_K": {"300 K": 4, "600 K": 7, "900 K": 10}, "undoped_seebeck_coefficient_by_axis_microvolt_per_K": {"a": {"300 K": -3, "600 K": -1, "900 K": -2}, "c": {"300 K": -104, "600 K": -149, "900 K": -172}}, "undoped_conductivity_over_relaxation_time_1e18_per_ohm_m_s": {"300 K": 550, "600 K": 540, "900 K": 540}, "undoped_conductivity_over_relaxation_time_by_axis_1e18_per_ohm_m_s": {"a": {"300 K": 820, "600 K": 810, "900 K": 810}, "c": {"300 K": 3.2, "600 K": 4.4, "900 K": 5.9}}, "undoped_carriers_of_each_sign_per_cm3": {"300 K": 5.4e+21, "600 K": 5.4e+21, "900 K": 5.4e+21}, "fermi_level_above_the_conduction_band_bottom_eV": {"300 K": [1.79, 1.79, 1.8, 1.92], "600 K": [1.79, 1.79, 1.8, 1.92], "900 K": [1.78, 1.78, 1.8, 1.91]}, "conductivity_mass_in_electron_masses": {"300 K": [0.46, 0.46, 0.46, 0.47], "600 K": [0.46, 0.46, 0.46, 0.48], "900 K": [0.46, 0.46, 0.46, 0.48]}, "seebeck_mass_in_electron_masses": {"300 K": [0.65, 0.64, null, null], "600 K": [0.35, 0.35, 0.35, 0.33], "900 K": [0.35, 0.35, 0.35, 0.34]}, "highest_power_factor_over_relaxation_time_1e10_W_per_m_K2_s": {"300 K": 0.53, "600 K": 0.13, "900 K": 0.25}, "doping_at_that_power_factor_per_cm3": {"300 K": 7e+20, "600 K": 1e+17, "900 K": 1e+17}, "seebeck_coefficient_at_that_power_factor_microvolt_per_K": {"300 K": -3, "600 K": -2, "900 K": -2}, "overlap_of_these_bands_eV": 3.08}, "ground_state": {"method": "r²SCAN", "program": "dft", "energy_above_hull_meV_per_atom": 114, "magnetic_order": "none"}, "notes_on_the_results": {"notes": ["The undoped crystal's own electrons and holes change the coefficient by 10 μV/K or more up to 10²¹ per cm³ at 300 K, up to 10²¹ at 600 K and up to 10²¹ at 900 K, and the second set's often at heavier doping and lower temperature too. Those values, of which some even have their sign reversed, hang on the overlap, and on giving electrons and holes the same relaxation time. r²SCAN can close a real gap. HSE06 gives these bands no gap.", "The bands have an overlap of 3.08 eV, against an overlap of 3.73 eV without spin–orbit coupling. A narrow gap or an overlap can change much with the method, and these results with it.", "Within 0.3 eV of their bottom, the conduction bands have minima at a point near k = (0.33, 0.34, 0.12) (2 valleys). Here k is in the reciprocal axes of the conventional cell. Valleys with a barrier of under 15 meV between them count as one.", "BoltzTraP2 interpolated the bands from 739 k-points that symmetry leaves distinct, and misses further points in and around the overlap by about 3 meV.", "If the real crystal has a gap, even HSE06 may leave it too narrow or closed, since the structure was relaxed without one, which can move the bonds that set it.", "The undoped values hang on the overlap, and the coefficient above all on the assumption that electrons and holes have the same relaxation time. At 300, 600 and 900 K the two sets disagree even in its sign, so the bands alone don't settle it.", "The values without an axis are for grains of all orientations side by side. It can conduct under 5% as well along c as it does at best, so the coefficient there is of little use, and a few carriers of the other sign can set it.", "The highest power factor is sought among the dopings of 10¹⁷ to 10²¹ per cm³ that give the coefficient the carriers' own sign, and leave the Fermi level within 0.5 eV of the overlap. At 600 and 900 K it is still rising at one of those limits. At 300, 600 and 900 K its coefficient is under 100 μV/K in size, so the carriers' own conduction of heat would leave a poor thermoelectric."]}, "run_times": {"this_property": ["r²SCAN+SOC single point with band energies, 4 runs (4 atoms, 722 k-points): from 8 s (bands at 66 k-points) to 15 s (bands at 301 k-points) on 16 vCPUs (AMD EPYC), summing to 50 s.", "BoltzTraP2, band interpolation and Boltzmann transport (4 atoms, 6 bands, 739 irreducible k-points): 39 s on 4 vCPUs (Intel Xeon).", "BoltzTraP2, band interpolation and search for valleys (4 atoms, 6 bands, 739 irreducible k-points): 34 s on 4 vCPUs (Intel Xeon).", "Together these used 18 vCPU-minutes."]}}